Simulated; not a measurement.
{"formula": "TiCo", "space_group": "Pm-3m", "property": "surface energy and work function", "of": {"face": "(1 0 0)", "termination": "half a plane of Co, with Ti at 1.49 Å beneath it as cut"}, "method": {"name": "r²SCAN on a slab", "program": "dft", "known_error": "In our r²SCAN tests on four faces of Fe and Ni, work functions were 0.25 to 1.0 eV too low, and Fe's mean surface energy matched measurement; other magnets' are untested."}, "notes": ["The slab was started in the crystal's magnetic order, and no other was tried at the face.", "The surface stress is rough: in our test on one face of a metal, it went from 0.8 to 1.9 N/m with the mesh and the thickness.", "The moments are sizes, for each element's outermost atoms, however deep those lie. Each is within a sphere whose radius is about 0.4 of its atom's shortest bond, so a change in that bond at the face changes the value by that alone.", "The cut leaves half of one plane on each side, and a face that ends in a whole plane can have very different values.", "The cut breaks 44.8 Ti–Co (2.59 Å), 22.4 Co–Co (2.99 Å) and 11.2 Ti–Ti (2.99 Å) bonds per nm², for the two new faces together.", "The slab is bare and stoichiometric. A learned potential (PET-OMat) chose its cut and starting positions, from which r²SCAN relaxed it. A reconstruction may have been missed, and no other thickness was tried.", "The remaining notes are on the crystal's structure and ground state.", "r²SCAN can give a metal moments that are too large, or that the real one lacks, and can choose the wrong order."], "structure": {"cell": {"a": 2.988}, "sites": [["Ti", "1a", 0, 0, 0], ["Co", "1b", 0.5, 0.5, 0.5]], "relaxed_in": "r²SCAN", "starting_structure": "a calculated one from the Materials Project", "slab": {"atoms": 20, "thickness_A": 14.9, "surface_cell": {"a": 2.99, "b": 5.98, "gamma": 90.0}}}, "values": {"surface_energy_J_per_m2": 2.85, "work_function_eV": 4.27, "tensile_surface_stress_averaged_over_directions_N_per_m": 1.9, "outer_atoms_move_out_from_slab_middle_A": {"Co": -0.26}, "moment_within_spheres_of_topmost_atoms_μB": {"Co": 1.24}, "their_moment_within_spheres_in_the_crystal_μB": {"Co": 1.4}}, "ground_state": {"method": "r²SCAN", "program": "dft", "energy_above_hull_meV_per_atom": 0, "magnetic_order": "ferromagnetic"}, "notes_on_the_results": {"notes": ["Another cut of this face gives 2.71 J/m², as the mean of its two sides."]}, "run_times": {"this_property": ["The learned potential PET-OMat, first guess at the structure, which DFT may not use (2 atoms): 4 s on 4 vCPUs (AMD EPYC).", "The learned potential PET-OMat, screening and relaxations of candidate slabs, 3 runs (at most 96 atoms): from 17 s (1 face) to 32 s (7 faces) on 16 vCPUs (AMD EPYC), summing to 67 s.", "r²SCAN relaxation in a fixed cell, 6 runs (spin-polarised, cell with vacuum): from 50 s (10 atoms, 169 k-points, 4 steps) to 10 min (28 atoms, 45 k-points, 5 steps) on 16 vCPUs, summing to 26 min.", "r²SCAN single point, 6 runs (spin-polarised, cell with vacuum): from 37 s (14 atoms, 169 k-points) to 6.7 min (28 atoms, 104 k-points) on 16 vCPUs, summing to 17 min.", "r²SCAN single point, 5 runs (spin-polarised): from 16 s (2 atoms, 7,942 k-points) to 2.5 min (4 atoms, 3,952 k-points) on 4 vCPUs (AMD EPYC), summing to 5.0 min.", "Together these used 12 vCPU-hours.", "These runs were for 6 cuts of its faces together."]}}